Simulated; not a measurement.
{"formula": "MgPd4Ag", "space_group": "Cmmm", "property": "Bader charges", "method": {"name": "r²SCAN, with Bader's analysis of the density", "program": "our DFT code", "known_error": "In our tests on over 100 crystals, our DFT code's and VASP's mean charges of an element differed by 0.01 e in the median, and by about 0.3 e at most, in perchlorates, where our DFT code's match a calculation with all the electrons."}, "notes": ["A Bader charge is not an oxidation state: in a salt it's usually smaller, and in an alloy it also counts how the atoms share the space.", "Our own script averages the atoms' charges, and gives any maximum of the density on a bond between two like atoms of a non-metal or metalloid to those atoms.", "Electrons between the atoms, as in an electride, count as an atom's unless the density has a maximum there."], "structure": {"cell": {"a": 3.988, "b": 11.664, "c": 3.982}, "sites": [["Mg", "2a", 0, 0, 0], ["Pd", "4i", 0, 0.3334, 0], ["Pd", "4j", 0, 0.1668, 0.5], ["Ag", "2c", 0.5, 0, 0.5]], "relaxed_in": "r²SCAN", "starting_structure": "a calculated one from the Alexandria database"}, "values": {"mean_charges_e": {"Mg": 1.61, "Pd": -0.34, "Ag": -0.25}, "mean_basin_volumes_Å3": {"Mg": 5.5, "Pd": 17.4, "Ag": 17.6}}, "ground_state": {"method": "r²SCAN", "program": "our DFT code", "energy_above_hull_meV_per_atom": 30, "magnetic_order": "none"}, "run_times": {"this_property": ["Our DFT code, r²SCAN single point with Bader charges (6 atoms, 972 k-points): 17 s on 4 vCPUs (AMD EPYC)."]}}